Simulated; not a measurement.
{"material": "amorphous Ga₂O₃", "defect": "Cl in place of O", "method": "These results are calculated by density functional theory, in the hybrid HSE06 unless a key names another functional. The film is modelled by 6 periodic cells, with no surface, which were chosen from 8 for a low energy and a wide gap. First the learned potential PET-MAD-S 1.6 quenched them from the melt at about 50 K/ps, with springs to keep hot anions from pairing. r²SCAN then aged each by keeping whichever of over 100 local disturbances lowered it, and r²SCAN+rVV10 relaxed it to zero stress. Plain r²SCAN then relaxed its atoms once more. Each site is a random O atom of a cell. The film only relaxes about the defect, and isn't melted or annealed with it, so an impurity that was there during growth may be bonded otherwise. Our plane-wave PAW DFT code relaxed each charge at fixed volume and spin, first in r²SCAN (500 eV) from distorted starts and from the neighbouring charges' structures, and then in HSE06 (450 eV) from the best of those, at the k-point (¼, ¼, ¼), with Γ too for the band edges. Spin–orbit coupling and zero-point motion are left out. Charged cells have Kumagai and Oba's correction, and vertical levels that of Gake et al., both in our own code, with the film's dielectric constants from perturbation theory in r²SCAN, at Γ in one to three of its cells.", "known_error": "In our tests, mostly on vacancies, H and main-group guests in oxides and nitrides, a site's thermodynamic level in HSE06 moved by 0.05 eV in VASP at the same structures (root mean square), by 0.2 in a cell four times as large, and by 0.2 with 60% more starts, which moved a mean of six sites by 0.1. Most hardly moved, and a few by 1 eV or more. Those starts moved HSE06's vertical levels by 0.4 eV, and formation energies in both HSE06 and r²SCAN by 0.2, apart from two sites in Si₃N₄. Where we compared them, HSE06's gaps of such cells lay from about 1.5 eV under measured ones (SiO₂ and AlN) to about 1 over (Nb₂O₅), so whether a level near an edge is in a real film's gap isn't settled.", "check_against_measurements": "In HSE06, eleven vertical levels in amorphous oxides were 0.9 eV from measured absorption, photoemission and detrapping energies (root mean square), which misses our bar of 0.6, though an absorption also has the attraction that these leave out. The error in a change was 1.2 eV, against 2.1 for predicting none. HSE06's thermodynamic levels in two silicate glasses failed against redox potentials in melts: under 80% of pairs were in order, and changes were worse than predicting none. A melt compensates each charge and these cells don't, and the errors follow the defect's charge, by about 1 eV for each unit.", "warnings": [], "definitions": "A level is the Fermi level at which two relaxed charges are equal in energy, whatever barrier lies between them. A vertical level keeps the atoms of its first charge, and has no attraction between electron and hole. Each method's edges are its own highest filled and lowest empty levels of the same cell with nothing added. They can be tail states, and they and the film's own traps can lie on the miscoordinated atoms that a fast quench leaves. U is the level at which a charge gains an electron less that at which it loses one. It is given only at sites where every carrier is on or beside the defect, so its mean needn't be the difference of the mean levels. A carrier counts as spread if under about half of it lies in a sphere of 15 atoms' volume. So small a cell can't hold a shallow, hydrogen-like state. A state with no unpaired electron is spin-restricted. Each method has its own state of each charge, which is the lowest that it found, except that one with a spread carrier has to be 0.7 eV lower to count, and one with a carrier trapped elsewhere 0.5 eV. Charges that weren't tried can be lower, as the film itself can trap further carriers. A bond is any contact within 0.45 Å of the covalent radii's sum that no third atom bridges at over 80°. Formation energies have the Fermi level at the method's own valence edge, and exchange atoms with Cl₂ molecules and O₂ molecules. They leave out what the glass itself gained, where undoing the defect shows a gain. An atom's spin or share is that in its Voronoi cell.", "charges_tried": ["+1", "0", "−1"], "site": "3 of 6", "place_angstrom": [4.41, 6.54, 0.26], "bonds_of_the_O_that_was_there_in_r2scan": "Ga at 1.85, Ga at 1.88, Ga at 1.91 Å", "the_host_cells_atoms_by_number_of_bonds_in_r2scan": {"Ga": {"4": 22, "5": 18, "6": 2}, "O": {"2": 3, "3": 56, "4": 4}}, "structure_before_relaxing_made_from_the_r2scan_host": {"lattice_angstrom": [[10.806, -0.07, -0.035], [-0.07, 10.583, -0.112], [-0.035, -0.112, 10.745]], "positions_angstrom": {"Ga1": [9.25, 9.66, 7.67], "Ga2": [9.23, 6.94, 7.1], "Ga3": [9.33, 4.71, 9.43], "Ga4": [7.07, 9.95, 10.01], "Ga5": [5.19, 6.93, 9.35], "Ga6": [2.98, 9.05, 2.95], "Ga7": [3.52, 6.32, 3.69], "Ga8": [4.7, 2.98, 5.58], "Ga9": [5.3, 7.41, 1.64], "Ga10": [4.58, 8.32, 5.96], "Ga11": [6.98, 2.64, 0.25], "Ga12": [6.96, 1.22, 7.16], "Ga13": [1.47, 4.55, 2.58], "Ga14": [0.19, 9.32, 2.29], "Ga15": [6.44, 6.15, 4.71], "Ga16": [2.56, 6.43, 0.53], "Ga17": [10.35, 1.29, 6.19], "Ga18": [8.07, 5.56, 0.99], "Ga19": [10.37, 1.89, 3.12], "Ga20": [6.03, 4.12, 8.46], "Ga21": [1.74, 10.31, -0.12], "Ga22": [2.32, 7.9, 8.3], "Ga23": [1.24, 3.4, 8.19], "Ga24": [3.61, 5.46, 6.91], "Ga25": [7.68, 8.98, 5.11], "Ga26": [8.5, 3.92, 6.48], "Ga27": [1.06, 5.81, 5.72], "Ga28": [9.66, 6.29, 3.71], "Ga29": [7.96, 0.65, 2.39], "Ga30": [4.7, 3.48, 2.39], "Ga31": [4.65, 10.1, 8.8], "Ga32": [5.39, 0.29, 4.36], "Ga33": [8.11, 8.37, 2.28], "Ga34": [7.47, 3.68, 3.42], "Ga35": [2.36, 1.11, 4.75], "Ga36": [1.15, 9.05, 5.66], "Ga37": [2.24, 0.47, 7.78], "Ga38": [9.81, 0.41, 0.25], "Ga39": [1.0, 3.13, 0.18], "Ga40": [4.85, 0.37, 1.41], "Ga41": [10.54, 7.56, 10.1], "Ga42": [3.93, 2.06, 10.05], "O43": [7.3, 3.02, 7.6], "O44": [4.03, 2.16, 1.29], "O45": [7.8, 7.31, 4.15], "O46": [8.97, 5.25, 7.72], "O47": [2.43, 10.4, 5.97], "O48": [5.88, 9.41, 5.22], "O49": [7.6, 4.71, 5.08], "O50": [1.52, 7.55, 6.65], "O51": [6.42, -0.01, 8.35], "O52": [4.71, 4.01, 7.12], "O53": [0.65, 1.14, 10.65], "O54": [0.64, 2.98, 2.08], "O55": [6.47, 5.82, 8.82], "O56": [2.88, 5.59, 5.24], "O57": [3.67, 0.01, 10.57], "O58": [6.49, 3.72, 1.75], "O59": [2.41, 3.07, 9.69], "O60": [0.94, 1.73, 7.51], "O61": [1.57, 7.26, 9.98], "O62": [0.52, 1.32, 4.57], "O63": [8.13, 8.39, 6.76], "O64": [10.63, 9.95, 6.46], "O65": [3.3, 4.61, 2.74], "O66": [6.13, 0.89, 2.8], "O67": [9.85, 7.72, 2.46], "O68": [3.65, 0.28, 3.68], "O69": [5.66, 8.67, 9.78], "O70": [8.1, 9.8, 3.56], "O71": [9.49, 6.14, 10.61], "O72": [8.54, 1.73, 0.84], "O73": [4.73, 9.13, 1.98], "O74": [5.32, 6.62, 6.1], "O75": [7.93, 4.1, 10.45], "O76": [6.15, 0.88, 0.12], "O77": [3.61, 6.48, 8.43], "O78": [10.01, 7.96, 8.4], "O79": [10.68, 3.52, 9.43], "O80": [7.88, 9.71, 0.99], "O81": [1.64, 4.89, 7.27], "O82": [8.57, 0.55, 6.6], "O83": [5.33, 6.34, 3.2], "O84": [2.98, 2.71, 5.21], "O85": [10.66, 9.24, 0.26], "O86": [1.43, 5.0, 0.78], "O87": [1.9, 9.82, 1.63], "O88": [10.09, 0.29, 2.22], "O89": [3.86, 1.15, 8.33], "O90": [1.13, 9.03, 3.87], "O91": [0.55, 5.44, 3.86], "O92": [7.11, 7.12, 1.27], "O93": [5.56, 3.56, 4.05], "O94": [5.72, 1.45, 5.79], "O95": [3.53, 8.1, 4.49], "O96": [8.68, 5.05, 2.66], "O97": [2.68, 7.2, 2.23], "O98": [8.57, 2.17, 3.53], "O99": [9.99, 3.09, 6.06], "O100": [3.92, 8.87, 7.59], "O101": [8.78, 10.36, 9.31], "O102": [1.69, 9.66, 8.81], "O103": [5.48, 3.07, 9.85], "O104": [10.1, 6.5, 5.55], "Cl105": [4.41, 6.54, 0.26]}}, "gap_in_hse06_ev": 3.79, "gap_in_r2scan_ev": 2.62, "levels": [{"charges": "+1/0", "above_valence_edge_in_hse06_ev": null, "below_conduction_edge_in_hse06_ev": null, "notes_on_hse06": ["Here there is no value, as a carrier is spread over the cell at charge 0."]}, {"charges": "0/−1", "above_valence_edge_in_hse06_ev": null, "below_conduction_edge_in_hse06_ev": null, "notes_on_hse06": ["Here there is no value, as a carrier is spread over the cell at charge 0."]}, {"charges": "+1/−1", "above_valence_edge_in_hse06_ev": 4.1, "below_conduction_edge_in_hse06_ev": -0.31, "above_valence_edge_in_r2scan_ev": 3.2, "notes_on_hse06": ["Here it lies above the conduction edge, so charge −1 is at best metastable.", "Here a carrier lies mainly on the film's atoms beyond the defect's first neighbours at charge −1, in a trap that the film has anyway or that the defect made."]}], "states_in_hse06": [{"charge": "+1", "unpaired_electrons": 0, "lowest_of_the_charges_tried_at_fermi_levels": "throughout the gap", "formation_energy_in_hse06_ev": -1.03, "formation_energy_in_r2scan_ev": -0.33, "correction_included_in_hse06_ev": 0.19, "bonds_of_the_added_Cl": "Ga at 2.27, Ga at 2.31 Å", "unpaired_electrons_tried_in_either_method": [0], "starts": {"HSE06": 1, "r²SCAN": 6}, "largest_force_ev_per_angstrom": 0.038, "relaxed_positions_of_atoms_that_moved_over_0.15_angstrom": {"Ga5": [5.36, 7.18, 8.24], "Ga9": [5.58, 7.95, 0.75], "Ga10": [4.58, 8.49, 5.85], "Ga15": [6.5, 6.19, 4.87], "Ga16": [2.3, 6.44, 0.63], "Ga18": [7.9, 5.48, 1.09], "Ga23": [0.59, 3.35, 7.85], "Ga24": [3.24, 5.16, 7.06], "Ga32": [5.42, 0.45, 4.35], "O60": [0.83, 1.58, 7.55], "O64": [10.54, 9.87, 6.36], "O69": [5.77, 8.52, 9.77], "O73": [4.68, 9.17, 1.75], "O74": [5.63, 7.0, 6.31], "O80": [7.74, 9.62, 1.02], "O81": [1.4, 4.84, 7.2], "O83": [5.4, 5.91, 3.51], "O84": [2.94, 2.65, 5.37], "O86": [1.24, 5.0, 0.84], "O93": [5.58, 3.21, 4.03], "O99": [10.01, 3.04, 6.43], "O100": [4.18, 8.79, 7.66], "Cl105": [4.49, 5.97, 0.26]}}, {"charge": "0", "unpaired_electrons": 1, "carriers": "some spread over the cell", "bonds_of_the_added_Cl": "Ga at 2.27, Ga at 2.32 Å", "atoms_with_most_spin": [{"atom": "Ga2", "spin": 0.02, "from_the_added_atom_angstrom": 6.3, "bonds": "O at 1.82, O at 1.83, O at 1.83, O at 1.86 Å"}], "unpaired_electrons_tried_in_either_method": [1], "starts": {"HSE06": 3, "r²SCAN": 19}, "largest_force_ev_per_angstrom": 0.005, "relaxed_positions_of_atoms_that_moved_over_0.15_angstrom": {"Ga5": [5.36, 7.18, 8.24], "Ga9": [5.56, 7.94, 0.75], "Ga10": [4.57, 8.5, 5.85], "Ga15": [6.5, 6.19, 4.87], "Ga16": [2.29, 6.45, 0.63], "Ga18": [7.9, 5.48, 1.09], "Ga23": [0.58, 3.35, 7.84], "Ga24": [3.24, 5.16, 7.07], "Ga32": [5.42, 0.46, 4.35], "O48": [5.91, 9.53, 5.14], "O60": [0.81, 1.58, 7.55], "O64": [10.53, 9.87, 6.35], "O69": [5.77, 8.52, 9.77], "O73": [4.68, 9.17, 1.75], "O74": [5.62, 7.01, 6.31], "O80": [7.75, 9.62, 1.02], "O81": [1.39, 4.84, 7.21], "O83": [5.4, 5.91, 3.51], "O84": [2.93, 2.65, 5.39], "O86": [1.23, 5.0, 0.85], "O92": [7.05, 7.08, 1.41], "O93": [5.57, 3.2, 4.03], "O99": [10.01, 3.04, 6.42], "O100": [4.17, 8.79, 7.67], "Cl105": [4.48, 5.95, 0.26]}}, {"charge": "−1", "unpaired_electrons": 0, "carriers": "some trapped elsewhere in the film", "formation_energy_in_hse06_ev": 7.17, "formation_energy_in_r2scan_ev": 6.07, "correction_included_in_hse06_ev": 0.11, "bonds_of_the_added_Cl": "Ga at 2.38, Ga at 2.42 Å", "shortest_new_or_shortened_unbridged_contacts_between_the_films_cations": ["Ga9–Ga16 at 2.58 Å"], "trapped_pairs": [{"what": "a pair of electrons", "mainly_on": [{"atom": "Ga9", "share": 0.3, "from_the_added_atom_angstrom": 3.0, "bonds": "O at 1.90, O at 2.00, O at 2.07, Ga at 2.58 Å"}, {"atom": "Ga16", "share": 0.15, "from_the_added_atom_angstrom": 2.4, "bonds": "O at 1.91, O at 1.92, O at 1.95, Cl at 2.38, Ga at 2.58 Å"}, {"atom": "Cl105", "share": 0.13}]}], "other_minima": [{"uncorrected_energy_over_this_in_hse06_ev": 1.04, "unpaired_electrons": 2, "carriers": "some away from the defect"}], "unpaired_electrons_tried_in_either_method": [0, 2], "starts": {"HSE06": 2, "r²SCAN": 32}, "largest_force_ev_per_angstrom": 0.03, "relaxed_positions_of_atoms_that_moved_over_0.15_angstrom": {"Ga3": [9.21, 4.85, 9.64], "Ga5": [5.32, 7.15, 8.31], "Ga7": [3.6, 6.19, 3.75], "Ga9": [4.98, 7.85, 0.6], "Ga10": [4.59, 8.47, 5.87], "Ga13": [1.41, 4.7, 2.49], "Ga15": [6.46, 6.1, 4.94], "Ga16": [2.73, 6.58, 0.49], "Ga18": [7.41, 5.35, 1.23], "Ga23": [0.61, 3.34, 7.93], "Ga24": [3.21, 5.12, 7.11], "Ga26": [8.5, 3.97, 6.66], "Ga32": [5.45, 0.46, 4.36], "Ga33": [7.97, 8.25, 2.17], "Ga34": [7.4, 3.55, 3.55], "O49": [7.49, 4.54, 5.24], "O54": [0.55, 3.11, 1.99], "O56": [2.86, 5.68, 5.39], "O59": [2.33, 3.01, 9.57], "O60": [0.78, 1.57, 7.57], "O64": [10.5, 9.9, 6.26], "O65": [3.12, 4.41, 3.06], "O69": [5.75, 8.56, 9.71], "O70": [8.07, 9.66, 3.49], "O71": [9.42, 6.29, 10.67], "O74": [5.64, 7.0, 6.36], "O75": [7.77, 4.15, 10.5], "O79": [10.5, 3.55, 9.49], "O81": [1.37, 4.83, 7.25], "O83": [5.36, 5.82, 3.57], "O84": [2.95, 2.62, 5.61], "O92": [6.77, 7.08, 1.32], "O93": [5.5, 3.17, 4.0], "O96": [8.46, 5.03, 2.76], "O97": [2.65, 7.06, 2.34], "O99": [10.06, 3.11, 6.44], "O100": [4.11, 8.76, 7.65], "O103": [5.57, 2.79, 9.7], "Cl105": [4.45, 4.94, 0.39]}}]}